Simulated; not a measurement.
{"formula": "MgZnSi2O6", "space_group": "Pbca", "property": "Bader charges", "method": {"name": "r²SCAN, with Bader's analysis of the density", "program": "our DFT code", "known_error": "In our tests on over 100 crystals, our DFT code's and VASP's mean charges of an element differed by 0.01 e in the median, and by about 0.3 e at most, in perchlorates, where our DFT code's match a calculation with all the electrons."}, "notes": ["Sites are numbered by element in the order of the structure's list, and are given only where an element's atoms differ by 0.05 e or more.", "A Bader charge is not an oxidation state: in a salt it's usually smaller, and in an alloy it also counts how the atoms share the space.", "Our own script averages the atoms' charges, and gives any maximum of the density on a bond between two like atoms of a non-metal or metalloid to those atoms.", "The remaining notes are on the crystal's structure and ground state.", "The gap in r²SCAN is typically 20 to 30% too narrow, by our tests."], "values": {"mean_charges_e": {"Mg": 1.77, "Zn": 1.37, "Si": 3.33, "O": -1.64}, "charges_of_unlike_sites_e": {"O1": -1.64, "O2": -1.58, "O3": -1.69, "O4": -1.69, "O5": -1.58, "O6": -1.64}, "mean_basin_volumes_Å3": {"Mg": 4.7, "Zn": 10.2, "Si": 2.8, "O": 14.6}}, "structure": {"cell": {"a": 5.269, "b": 18.148, "c": 9.032}, "sites": [["Mg", "8c", 0.1024, 0.1247, 0.1504], ["Zn", "8c", 0.1054, 0.1251, 0.4933], ["Si", "8c", 0.0797, 0.7251, 0.6624], ["Si", "8c", 0.2221, 0.027, 0.8347], ["O", "8c", 0.0755, 0.6856, 0.1673], ["O", "8c", 0.0907, 0.6879, 0.5007], ["O", "8c", 0.0679, 0.5523, 0.7097], ["O", "8c", 0.1598, 0.1948, 0.7412], ["O", "8c", 0.2021, 0.5677, 0.9868], ["O", "8c", 0.2206, 0.5628, 0.3356]], "relaxed_in": "r²SCAN", "starting_structure": "a calculated one from the Open Quantum Materials Database"}, "ground_state": {"method": "r²SCAN", "program": "our DFT code", "energy_above_hull_meV_per_atom": 6, "magnetic_order": "none"}, "run_times": {"this_property": ["Our DFT code, r²SCAN single point with Bader charges (80 atoms, 40 k-points): 55 s on 16 vCPUs (Intel Xeon)."]}}